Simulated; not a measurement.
{"formula": "C14H8Cd3N10S6", "space_group": "P-1", "property": "electric field gradients and quadrupole couplings", "method": {"name": "r²SCAN+rVV10", "program": "dft", "known_error": "In our tests on 74 crystals, 83 quadrupole couplings of various elements lay typically 10% from the measured ones, and within 25% four times in five, though small ones can be far off."}, "notes": ["The gradients are for atoms at rest. Vzz is the tensor's principal value of largest size. A coupling is the size of eQVzz/h, for the isotope's tabulated quadrupole moment Q (Stone, IAEA, INDC(NDS)-0833, 2021). A site's number counts its element's sites in the structure's order.", "Our tests had no ²H, and no ¹⁴N in a molecule. Where water or a CH₃, NH₃ or NH₄ group turns, a measured coupling is an average, and can be far smaller.", "The remaining notes are on the crystal's structure and ground state.", "The gap in r²SCAN+rVV10 is typically 20 to 30% too narrow, by our tests."], "caution": "Some of these results are doubtful; see the notes after them.", "structure": {"cell": {"a": 6.784, "b": 9.188, "c": 10.599, "alpha": 107.84, "beta": 91.27, "gamma": 104.22}, "sites": [["Cd", "1a", 0, 0, 0], ["Cd", "1e", 0.5, 0.5, 0], ["Cd", "1f", 0.5, 0, 0.5], ["C", "2i", 0.1277, 0.2928, 0.2889], ["C", "2i", 0.2127, 0.3683, 0.4198], ["C", "2i", 0.2471, 0.6643, 0.2517], ["C", "2i", 0.2642, 0.0863, 0.2784], ["C", "2i", 0.2621, 0.1377, 0.7741], ["C", "2i", 0.3074, 0.7693, 0.8991], ["C", "2i", 0.3213, 0.2897, 0.4752], ["N", "2i", 0.1525, 0.1514, 0.2187], ["N", "2i", 0.258, 0.882, 0.9607], ["N", "2i", 0.3006, 0.6025, 0.1493], ["N", "2i", 0.3268, 0.0632, 0.6824], ["N", "2i", 0.3473, 0.1493, 0.4043], ["H", "2i", 0.0378, 0.3454, 0.2387], ["H", "2i", 0.193, 0.4828, 0.4764], ["H", "2i", 0.2885, 0.9736, 0.2201], ["H", "2i", 0.3887, 0.338, 0.5782], ["S", "2i", 0.1662, 0.2415, 0.9002], ["S", "2i", 0.1685, 0.7476, 0.3935], ["S", "2i", 0.3728, 0.6129, 0.8095]], "relaxed_in": "r²SCAN+rVV10", "starting_structure": "a measured one from the Crystallography Open Database"}, "values": {"sites": {"Cd1": {"Vzz_1e21_V_per_m2": 9.37, "asymmetry": 0.49}, "Cd2": {"Vzz_1e21_V_per_m2": -10.1, "asymmetry": 0.34}, "Cd3": {"Vzz_1e21_V_per_m2": 6.85, "asymmetry": 0.15}, "C1": {"Vzz_1e21_V_per_m2": 4.02, "asymmetry": 0.65}, "C2": {"Vzz_1e21_V_per_m2": 3.14, "asymmetry": 0.08}, "C3": {"Vzz_1e21_V_per_m2": -3.26, "asymmetry": 0.04}, "C4": {"Vzz_1e21_V_per_m2": 3.41, "asymmetry": 0.85}, "C5": {"Vzz_1e21_V_per_m2": -3.21, "asymmetry": 0.03}, "C6": {"Vzz_1e21_V_per_m2": -3.27, "asymmetry": 0.08}, "C7": {"Vzz_1e21_V_per_m2": 3.94, "asymmetry": 0.6}, "N1": {"Vzz_1e21_V_per_m2": -7.22, "asymmetry": 0.2, "Vzz_axis": "at 59° to its shortest bond (to C)", "isotope": "14N", "quadrupole_coupling_size_MHz": 3.57, "highest_NQR_line_MHz": 2.86}, "N2": {"Vzz_1e21_V_per_m2": -3.5, "asymmetry": 0.32, "Vzz_axis": "towards a neighbouring C", "isotope": "14N", "quadrupole_coupling_size_MHz": 1.73, "highest_NQR_line_MHz": 1.43}, "N3": {"Vzz_1e21_V_per_m2": -3.15, "asymmetry": 0.2, "Vzz_axis": "towards a neighbouring C", "isotope": "14N", "quadrupole_coupling_size_MHz": 1.56, "highest_NQR_line_MHz": 1.25}, "N4": {"Vzz_1e21_V_per_m2": -3.78, "asymmetry": 0.34, "Vzz_axis": "towards a neighbouring C", "isotope": "14N", "quadrupole_coupling_size_MHz": 1.87, "highest_NQR_line_MHz": 1.56}, "N5": {"Vzz_1e21_V_per_m2": -7.37, "asymmetry": 0.21, "Vzz_axis": "at 59° to its shortest bond (to C)", "isotope": "14N", "quadrupole_coupling_size_MHz": 3.64, "highest_NQR_line_MHz": 2.93}, "H1": {"Vzz_1e21_V_per_m2": 2.74, "asymmetry": 0.06, "isotope": "2H", "quadrupole_coupling_size_MHz": 0.189, "highest_NQR_line_MHz": 0.145}, "H2": {"Vzz_1e21_V_per_m2": 2.83, "asymmetry": 0.05, "isotope": "2H", "quadrupole_coupling_size_MHz": 0.195, "highest_NQR_line_MHz": 0.149}, "H3": {"Vzz_1e21_V_per_m2": 2.68, "asymmetry": 0.09, "isotope": "2H", "quadrupole_coupling_size_MHz": 0.185, "highest_NQR_line_MHz": 0.143}, "H4": {"Vzz_1e21_V_per_m2": 2.77, "asymmetry": 0.06, "isotope": "2H", "quadrupole_coupling_size_MHz": 0.191, "highest_NQR_line_MHz": 0.146}, "S1": {"Vzz_1e21_V_per_m2": 21.0, "asymmetry": 0.33, "isotope": "33S", "quadrupole_coupling_size_MHz": 35.3, "highest_NQR_line_MHz": 18.0}, "S2": {"Vzz_1e21_V_per_m2": 21.1, "asymmetry": 0.25, "isotope": "33S", "quadrupole_coupling_size_MHz": 35.4, "highest_NQR_line_MHz": 17.9}, "S3": {"Vzz_1e21_V_per_m2": 21.1, "asymmetry": 0.3, "isotope": "33S", "quadrupole_coupling_size_MHz": 35.4, "highest_NQR_line_MHz": 17.9}}}, "ground_state": {"method": "r²SCAN+rVV10", "program": "dft", "energy_above_hull_meV_per_atom": 264, "magnetic_order": "none"}, "notes_on_the_results": {"notes": ["By Löwdin's projections, N1's p orbital along the axis of Vzz holds 1.59 electrons, and the two across it 1.18 each on average; N4's p orbital along the axis of Vzz holds 1.47 electrons, and the two across it 1.24 each on average; N5's p orbital along the axis of Vzz holds 1.60 electrons, and the two across it 1.18 each on average. These counts move charge from anions to cations, so they compare only between sites with like neighbours, and to about 0.03 electron. In our tests such counts followed large changes of a gradient, but not always those of about 10%.", "Where the asymmetry is near 1, Vzz's sign and axis say little."]}, "run_times": {"this_property": ["r²SCAN+rVV10 single point with electric field gradients (41 atoms, 72 k-points): 26 s on 16 vCPUs (AMD EPYC).", "r²SCAN+rVV10 single point (41 atoms, 72 k-points): 45 s on 16 vCPUs (AMD EPYC).", "Together these used 19 vCPU-minutes."]}}